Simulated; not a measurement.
{"material": "WB₂ on diamond(110)", "family": "contacts to diamond", "design": {"semiconductor": "diamond", "face": "(110)", "contact": "WB2", "termination": null}, "name": "WB₂ on diamond(110)", "semiconductor": "diamond", "semiconductor_face": "(110)", "contact": "WB2", "contact_structure": "relaxed from COD 1510852", "contact_space_group": "P6_3/mmc", "spin": "none, so any magnetic order is left out", "terminating_element": null, "segregated_element": null, "method": "Periodic cells of alternating semiconductor and contact, each with two interfaces and its own orientation of the contact, which takes the strain. The learned potential PET-MAD chose each cell's endings and arrangement. Our DFT code then relaxed all but the semiconductor's middle in r²SCAN (PAW, 480 eV). A barrier joins r²SCAN's Fermi level to the bulk's HSE06 band edges through the electrostatic potential in that middle, with spin–orbit coupling in the valence edge. It and the interface energy are means of the cell's two interfaces. The interface energy is against the bulk semiconductor and the strained contact, whose strain energy is the learned potential's, at the chemical potentials given, which are in the middle of any range that is left free, and against the pure element for any added atoms. That with no reservoir has each cell at the potentials that favour it least, of those that the two crystals allow. A relaxation has settled once its forces are under 0.12 eV/Å and the next step promises under 0.03 eV, or once they are under 0.35 eV/Å and two steps have gained under 0.03 eV.", "check_against_measurements": {"summary": "This method failed its comparison with measurements on such contacts. Against published hole barriers of 38 contacts on bare or terminated diamond, it was 0.62 eV off (root mean square), and 0.31 eV too high on average. The difference between two contacts or terminations was 0.66 eV off, which ties with the 0.67 eV of predicting none. Compounds and interface energies are unchecked. That comparison came before terminated faces were made to keep their order, and a rerun of most of those cases was no better. The calculated gap is 5.30 eV, against a measured 5.47 (as quoted by Baumann and Nemanich, Journal of Applied Physics 83, 2072, 1998). So these values are this method's, and aren't known to be a real contact's.", "properties": {}}, "notes": ["with one cell, the barrier is that of the arrangement found, and another search could give a different one", "every interface is clean and at 0 K; the search lets the outer 3 to 4 Å of each crystal mix, which for a reactive metal can take up most or all of the contact, as that may be only 11 Å thick", "the search is short and can miss the lowest arrangement, and the barriers have no image lowering or band bending", "the k-mesh is shifted to leave out the zone's centre, so states at a band's very edge aren't sampled; a negative barrier means that the Fermi level lies in the band, and its size is rough", "VASP supplied the band edges' small steps from the k-mesh to the true extrema, and the spin–orbit shift"], "electron_barrier_eV": 4.3, "hole_barrier_eV": 0.99, "hse06_band_gap_eV": 5.3, "interface_energy_J_per_m2": 4.65, "interface_energy_with_no_reservoir_J_per_m2": 5.17, "values_are": "means over the cells", "cells_without_a_result": 0, "barrier_standard_error_eV": 0.14, "barrier_standard_error_is": "from the 0.14 eV by which such a contact's cells usually scatter", "chemical_potentials_against_the_elements_eV": {"C": 0.0, "W": -0.5, "B": -0.25}, "cells": [{"contact_face": "(0001)", "contact_strains_percent": [1.4, -3.4], "area_angstrom2": 53.8, "formula": "C180B70W42", "electron_barrier_eV": 4.3, "hole_barrier_eV": 0.99, "interface_energy_J_per_m2": 4.65, "k_mesh": [6, 4, 1], "largest_force_eV_per_angstrom": 0.343, "relaxation_settled": true, "thickest_mixed_layer_angstrom": 0.0, "contact_atoms": 112, "contact_atoms_over_3.6_angstrom_from_the_semiconductors": 92, "structure_from_the_learned_potential": {"lattice_angstrom": [[-5.035, 0.0, 0.0], [-2.518, -10.682, 0.0], [-0.503, 1.235, 39.208]], "species": ["B", "B", "B", "B", "B", "B", "B", "B", "B", "B", "B", "B", "B", "B", "W", "W", "W", "W", "W", "W", "W", "C", "C", "C", "C", "C", "C", "C", "C", "C", "C", "C", "C", "C", "C", "C", "C", "C", "C", "C", "C", "C", "C", "C", "C", "C", "C", "C", "C", "C", "C", "C", "C", "C", "C", "C", "C", "C", "C", "C", "C", "C", "C", "C", "C", "C", "C", "C", "C", "C", "C", "C", "C", "C", "C", "C", "C", "C", "C", "C", "C", "C", "C", "C", "C", "C", "C", "C", "C", "C", "C", "C", "C", "C", "C", "C", "C", "C", "C", "C", "C", "C", "C", "C", "C", "C", "C", "C", "C", "C", "C", "C", "C", "C", "C", "C", "C", "C", "C", "C", "C", "C", "C", "C", "C", "C", "C", "C", "C", "C", "C", "C", "C", "C", "C", "C", "C", "C", "C", "C", "C", "C", "C", "C", "C", "C", "C", "C", "C", "C", "C", "C", "C", "C", "C", "C", "C", "C", "C", "C", "C", "C", "C", "C", "C", "C", "C", "C", "C", "C", "C", "C", "C", "C", "C", "C", "C", "C", "C", "C", "C", "C", "C", "C", "C", "C", "C", "C", "C", "C", "C", "C", "C", "C", "C", "C", "C", "C", "C", "C", "C", "W", "W", "W", "W", "W", "W", "W", "B", "B", "B", "B", "B", "B", "B", "B", "B", "B", "B", "B", "B", "B", "W", "W", "W", "W", "W", "W", "W", "B", "B", "B", "B", "B", "B", "B", "B", "B", "B", "B", "B", "B", "B", "W", "W", "W", "W", "W", "W", "W", "B", "B", "B", "B", "B", "B", "B", "B", "B", "B", "B", "B", "B", "B", "W", "W", "W", "W", "W", "W", "W", "B", "B", "B", "B", "B", "B", "B", "B", "B", "B", "B", "B", "B", "B", "W", "W", "W", "W", "W", "W", "W"], "cartesian_positions_angstrom": [[-6.278, -9.376, -12.369], [-6.276, -6.324, -12.278], [-1.228, -0.212, -12.292], [-1.228, -3.272, -12.261], [-3.752, -1.745, -12.26], [-3.753, -7.842, -12.252], [-3.75, -4.791, -12.212], [-2.064, -7.886, -11.653], [-4.569, -0.2, -11.656], [-4.573, -9.361, -11.618], [-2.043, -1.749, -11.596], [-2.057, -4.829, -11.578], [-4.563, -3.241, -11.572], [-4.559, -6.318, -11.565], [-6.293, -9.359, -10.199], [-6.28, -6.471, -10.081], [-1.262, -0.187, -10.071], [-1.247, -3.317, -10.049], [-3.706, -1.594, -10.048], [-3.738, -4.722, -9.964], [-3.78, -7.838, -9.973], [-3.782, -6.188, -8.189], [-7.552, -10.66, -8.187], [-3.78, -9.788, -8.174], [-2.527, -7.068, -8.165], [-5.018, -3.559, -8.165], [-5.034, -7.058, -8.168], [-5.04, -10.664, -8.175], [-3.776, -2.689, -8.161], [-2.532, -3.568, -8.154], [-6.293, -9.814, -8.134], [-1.26, -2.738, -8.079], [-6.3, -6.24, -8.062], [-3.776, -8.882, -6.95], [-5.038, -0.909, -6.944], [-5.036, -8.013, -6.949], [-2.52, -8.017, -6.946], [-1.262, -1.773, -6.94], [-2.521, -0.907, -6.941], [-6.295, -8.891, -6.939], [-3.779, -1.779, -6.927], [-5.033, -4.462, -6.917], [-2.522, -4.469, -6.911], [-1.258, -5.325, -6.906], [-3.779, -5.327, -6.908], [-5.036, 0.002, -5.679], [-5.034, -10.676, -5.68], [-3.775, -9.792, -5.679], [-5.033, -7.118, -5.671], [-3.778, -2.662, -5.661], [-2.52, -7.119, -5.67], [-2.522, -3.555, -5.662], [-6.296, -9.786, -5.672], [-3.778, -6.233, -5.667], [-5.035, -3.555, -5.662], [-6.293, -6.232, -5.651], [-1.26, -2.67, -5.662], [-3.775, -8.901, -4.41], [-5.041, -0.888, -4.41], [-3.777, -1.774, -4.405], [-5.038, -8.013, -4.415], [-2.516, -8.01, -4.41], [-2.517, -0.883, -4.413], [-2.518, -4.452, -4.406], [-3.777, -5.343, -4.405], [-6.296, -8.906, -4.41], [-5.033, -4.448, -4.405], [-1.263, -1.781, -4.408], [-6.291, -5.34, -4.4], [0.0, 0.0, -3.147], [-1.259, -2.67, -3.147], [-2.518, -7.121, -3.147], [-3.777, -9.792, -3.147], [-2.518, 0.0, -3.147], [-3.777, -2.67, -3.147], [-5.036, -7.121, -3.147], [-6.294, -9.792, -3.147], [-5.036, -3.561, -3.147], [-6.294, -6.231, -3.147], [-2.518, -3.561, -3.147], [-3.777, -6.231, -3.147], [-6.294, -8.902, -1.888], [-5.036, -0.89, -1.888], [-1.259, -5.341, -1.888], [-2.518, -8.011, -1.888], [-3.777, -8.902, -1.888], [-2.518, -0.89, -1.888], [-3.777, -5.341, -1.888], [-5.036, -8.011, -1.888], [-3.777, -1.78, -1.888], [-5.036, -4.451, -1.888], [-1.259, -1.78, -1.888], [-2.518, -4.451, -1.888], [-5.036, -7.121, -0.629], [-6.294, -9.792, -0.629], [-5.036, -3.561, -0.629], [-6.294, -6.231, -0.629], [-2.518, -7.121, -0.629], [-3.777, -9.792, -0.629], [-2.518, -3.561, -0.629], [-3.777, -6.231, -0.629], [-2.518, 0.0, -0.629], [-3.777, -2.67, -0.629], [0.0, 0.0, -0.629], [-1.259, -2.67, -0.629], [-3.777, -5.341, 0.629], [-5.036, -8.011, 0.629], [-3.777, -1.78, 0.629], [-5.036, -4.451, 0.629], [-6.294, -5.341, 0.629], [-2.518, -8.011, 0.629], [-1.259, -1.78, 0.629], [-2.518, -4.451, 0.629], [-3.777, -8.902, 0.629], [-2.518, -0.89, 0.629], [-6.294, -8.902, 0.629], [-5.036, -0.89, 0.629], [-2.518, -3.561, 1.888], [-3.777, -6.231, 1.888], [-2.518, 0.0, 1.888], [-3.777, -2.67, 1.888], [-5.036, -3.561, 1.888], [-6.294, -6.231, 1.888], [0.0, 0.0, 1.888], [-1.259, -2.67, 1.888], [-2.518, -7.121, 1.888], [-3.777, -9.792, 1.888], [-5.036, -7.121, 1.888], [-6.294, -9.792, 1.888], [-1.259, -1.78, 3.147], [-2.518, -4.451, 3.147], [-3.777, -8.902, 3.147], [-2.518, -0.89, 3.147], [-3.777, -1.78, 3.147], [-5.036, -4.451, 3.147], [-6.294, -8.902, 3.147], [-5.036, -0.89, 3.147], [-1.259, -5.341, 3.147], [-2.518, -8.011, 3.147], [-3.777, -5.341, 3.147], [-5.036, -8.011, 3.147], [-2.518, -7.122, 4.405], [-2.515, -3.559, 4.403], [-5.035, -7.122, 4.401], [-5.038, -10.682, 4.406], [-3.776, -6.232, 4.403], [-7.553, -10.68, 4.408], [-1.26, -2.664, 4.409], [-6.294, -6.232, 4.403], [-5.04, -3.557, 4.406], [-3.778, -9.794, 4.403], [-6.295, -9.79, 4.41], [-3.776, -2.675, 4.402], [-2.517, -4.449, 5.654], [-5.039, -8.015, 5.657], [-2.516, -8.014, 5.661], [-5.031, -4.45, 5.659], [-2.521, -0.888, 5.666], [-6.292, -5.338, 5.657], [-3.775, -5.342, 5.659], [-5.035, -0.889, 5.67], [-1.26, -1.774, 5.673], [-6.296, -8.907, 5.67], [-3.777, -8.9, 5.658], [-3.778, -1.779, 5.66], [-2.52, -3.562, 6.908], [-2.518, -7.12, 6.908], [-5.039, -7.126, 6.907], [-3.78, -6.235, 6.915], [-6.294, -6.231, 6.912], [-5.037, -3.556, 6.92], [-2.512, -0.003, 6.925], [-3.778, -2.669, 6.92], [-1.261, -2.668, 6.932], [-5.043, -0.003, 6.933], [-6.299, -9.801, 6.932], [-3.774, -9.783, 6.93], [-2.519, -4.468, 8.16], [-6.294, -5.328, 8.169], [-5.038, -4.467, 8.163], [-3.781, -5.33, 8.173], [-5.041, -8.01, 8.17], [-6.299, -8.88, 8.184], [-2.521, -8.013, 8.183], [-3.78, -8.877, 8.197], [-2.523, -0.896, 8.196], [-3.773, -1.783, 8.21], [-1.259, -1.767, 8.214], [-5.028, -0.907, 8.213], [-2.514, -3.559, 9.32], [-2.518, -7.059, 9.326], [-5.041, -10.65, 9.403], [-2.521, -10.662, 9.413], [-6.283, -6.232, 9.411], [-3.795, -6.24, 9.415], [-6.292, -9.793, 9.428], [-5.038, -7.116, 9.42], [-3.781, -2.743, 9.428], [-1.252, -2.73, 9.431], [-3.785, -9.799, 9.443], [-5.034, -3.613, 9.454], [-5.07, -5.141, 11.216], [-5.035, -2.044, 11.25], [-5.106, -8.288, 11.282], [-2.536, -6.549, 11.307], [-2.52, -9.684, 11.332], [-2.542, -3.417, 11.356], [-2.546, -0.562, 11.447], [-4.253, -6.642, 12.82], [-4.258, -3.569, 12.83], [-6.769, -8.131, 12.847], [-1.721, -5.051, 12.841], [-4.246, -0.524, 12.879], [-4.25, -9.697, 12.898], [-1.718, -2.006, 12.922], [-5.067, -5.096, 13.469], [-5.064, -8.144, 13.502], [-5.066, -2.044, 13.52], [-2.551, -6.612, 13.515], [-2.556, -9.673, 13.546], [-2.54, -3.565, 13.548], [-2.539, -0.505, 13.623], [-4.253, -6.616, 15.07], [-1.726, -5.091, 15.083], [-4.252, -3.571, 15.085], [-4.248, -9.66, 15.129], [-6.766, -8.136, 15.095], [-1.724, -2.045, 15.136], [-4.254, -0.516, 15.129], [-3.407, -8.131, 16.71], [-5.924, -6.612, 16.703], [-3.407, -5.092, 16.7], [-0.891, -0.511, 16.73], [-5.927, -9.662, 16.721], [-0.887, -3.572, 16.714], [-3.409, -2.045, 16.721], [-2.58, -6.611, 16.702], [-5.096, -5.092, 16.703], [-2.581, -3.57, 16.716], [-2.58, -9.661, 16.726], [-5.099, -8.133, 16.714], [-5.096, -2.043, 16.729], [-2.583, -0.511, 16.736], [-4.25, -6.611, 18.329], [-1.732, -5.089, 18.331], [-4.25, -3.565, 18.336], [-4.251, -9.663, 18.338], [-6.769, -8.136, 18.333], [-1.733, -2.039, 18.342], [-4.252, -0.51, 18.341], [-2.553, -6.613, 19.903], [-5.071, -5.088, 19.906], [-2.552, -3.563, 19.909], [-2.552, -9.666, 19.904], [-5.07, -8.139, 19.903], [-5.069, -2.038, 19.91], [-2.551, -0.511, 19.907], [-4.252, -6.614, 20.555], [-1.734, -5.089, 20.556], [-4.251, -3.564, 20.559], [-4.252, -9.668, 20.56], [-6.77, -8.14, 20.556], [-1.733, -2.039, 20.562], [-4.252, -0.513, 20.562], [-2.554, -6.61, 22.125], [-5.072, -5.085, 22.132], [-2.554, -3.562, 22.135], [-2.553, -9.668, 22.127], [-5.07, -8.138, 22.125], [-5.071, -2.039, 22.136], [-2.553, -0.514, 22.132], [-4.224, -6.604, 23.74], [-1.704, -5.079, 23.754], [-4.223, -3.559, 23.765], [-4.222, -9.668, 23.737], [-6.737, -8.136, 23.73], [-1.704, -2.039, 23.762], [-4.22, -0.516, 23.748], [-3.394, -8.137, 23.736], [-5.912, -6.604, 23.747], [-3.397, -5.078, 23.754], [-0.876, -0.519, 23.752], [-5.91, -9.668, 23.742], [-0.877, -3.56, 23.767], [-3.394, -2.039, 23.762], [-2.563, -6.604, 25.336], [-5.069, -5.08, 25.389], [-2.558, -3.562, 25.387], [-2.556, -9.672, 25.33], [-5.066, -8.133, 25.339], [-5.068, -2.036, 25.39], [-2.553, -0.514, 25.365]]}, "structure_relaxed_in_r2scan": {"lattice_angstrom": [[-5.035, 0.0, 0.0], [-2.518, -10.682, 0.0], [-0.554, 1.138, 39.243]], "species": ["B", "B", "B", "B", "B", "B", "B", "B", "B", "B", "B", "B", "B", "B", "W", "W", "W", "W", "W", "W", "W", "C", "C", "C", "C", "C", "C", "C", "C", "C", "C", "C", "C", "C", "C", "C", "C", "C", "C", "C", "C", "C", "C", "C", "C", "C", "C", "C", "C", "C", "C", "C", "C", "C", "C", "C", "C", "C", "C", "C", "C", "C", "C", "C", "C", "C", "C", "C", "C", "C", "C", "C", "C", "C", "C", "C", "C", "C", "C", "C", "C", "C", "C", "C", "C", "C", "C", "C", "C", "C", "C", "C", "C", "C", "C", "C", "C", "C", "C", "C", "C", "C", "C", "C", "C", "C", "C", "C", "C", "C", "C", "C", "C", "C", "C", "C", "C", "C", "C", "C", "C", "C", "C", "C", "C", "C", "C", "C", "C", "C", "C", "C", "C", "C", "C", "C", "C", "C", "C", "C", "C", "C", "C", "C", "C", "C", "C", "C", "C", "C", "C", "C", "C", "C", "C", "C", "C", "C", "C", "C", "C", "C", "C", "C", "C", "C", "C", "C", "C", "C", "C", "C", "C", "C", "C", "C", "C", "C", "C", "C", "C", "C", "C", "C", "C", "C", "C", "C", "C", "C", "C", "C", "C", "C", "C", "C", "C", "C", "C", "C", "C", "W", "W", "W", "W", "W", "W", "W", "B", "B", "B", "B", "B", "B", "B", "B", "B", "B", "B", "B", "B", "B", "W", "W", "W", "W", "W", "W", "W", "B", "B", "B", "B", "B", "B", "B", "B", "B", "B", "B", "B", "B", "B", "W", "W", "W", "W", "W", "W", "W", "B", "B", "B", "B", "B", "B", "B", "B", "B", "B", "B", "B", "B", "B", "W", "W", "W", "W", "W", "W", "W", "B", "B", "B", "B", "B", "B", "B", "B", "B", "B", "B", "B", "B", "B", "W", "W", "W", "W", "W", "W", "W"], "cartesian_positions_angstrom": [[-6.24, -9.31, -12.33], [-6.244, -6.246, -12.302], [-1.189, -0.149, -12.246], [-1.195, -3.209, -12.248], [-3.714, -1.661, -12.23], [-3.725, -7.768, -12.244], [-3.726, -4.711, -12.211], [-2.03, -7.806, -11.708], [-4.528, -0.106, -11.65], [-4.532, -9.298, -11.629], [-2.02, -1.689, -11.6], [-2.04, -4.773, -11.629], [-4.542, -3.17, -11.592], [-4.54, -6.241, -11.605], [-6.235, -9.216, -10.209], [-6.246, -6.407, -10.136], [-1.212, -0.182, -10.049], [-1.212, -3.346, -10.06], [-3.663, -1.496, -10.026], [-3.71, -4.605, -9.956], [-3.754, -7.726, -10.03], [-3.78, -6.185, -8.177], [-7.543, -10.689, -8.15], [-3.778, -9.85, -8.142], [-2.533, -7.065, -8.168], [-5.015, -3.536, -8.152], [-5.028, -7.049, -8.172], [-5.057, -10.695, -8.145], [-3.783, -2.664, -8.145], [-2.548, -3.55, -8.152], [-6.303, -9.839, -8.154], [-1.268, -2.71, -8.101], [-6.306, -6.232, -8.095], [-3.787, -8.887, -6.96], [-5.038, -0.908, -6.922], [-5.044, -8.009, -6.964], [-2.519, -8.024, -6.967], [-1.264, -1.773, -6.924], [-2.526, -0.916, -6.919], [-6.294, -8.898, -6.954], [-3.782, -1.78, -6.905], [-5.038, -4.457, -6.925], [-2.523, -4.454, -6.917], [-1.266, -5.323, -6.916], [-3.778, -5.317, -6.91], [-5.039, 0.007, -5.668], [-5.033, -10.679, -5.673], [-3.781, -9.79, -5.677], [-5.036, -7.116, -5.674], [-3.779, -2.672, -5.652], [-2.52, -7.128, -5.677], [-2.516, -3.556, -5.656], [-6.292, -9.788, -5.678], [-3.773, -6.232, -5.669], [-5.039, -3.559, -5.661], [-6.299, -6.232, -5.662], [-1.258, -2.671, -5.656], [-3.782, -8.903, -4.412], [-5.039, -0.885, -4.405], [-3.78, -1.776, -4.401], [-5.036, -8.01, -4.413], [-2.52, -8.019, -4.412], [-2.521, -0.885, -4.408], [-2.511, -4.453, -4.404], [-3.772, -5.34, -4.402], [-6.291, -8.904, -4.414], [-5.034, -4.453, -4.407], [-1.261, -1.776, -4.404], [-6.29, -5.346, -4.401], [0.0, 0.0, -3.147], [-1.259, -2.67, -3.147], [-2.518, -7.121, -3.147], [-3.777, -9.792, -3.147], [-2.518, 0.0, -3.147], [-3.777, -2.67, -3.147], [-5.036, -7.121, -3.147], [-6.294, -9.792, -3.147], [-5.036, -3.561, -3.147], [-6.294, -6.231, -3.147], [-2.518, -3.561, -3.147], [-3.777, -6.231, -3.147], [-6.294, -8.902, -1.888], [-5.036, -0.89, -1.888], [-1.259, -5.341, -1.888], [-2.518, -8.011, -1.888], [-3.777, -8.902, -1.888], [-2.518, -0.89, -1.888], [-3.777, -5.341, -1.888], [-5.036, -8.011, -1.888], [-3.777, -1.78, -1.888], [-5.036, -4.451, -1.888], [-1.259, -1.78, -1.888], [-2.518, -4.451, -1.888], [-5.036, -7.121, -0.629], [-6.294, -9.792, -0.629], [-5.036, -3.561, -0.629], [-6.294, -6.231, -0.629], [-2.518, -7.121, -0.629], [-3.777, -9.792, -0.629], [-2.518, -3.561, -0.629], [-3.777, -6.231, -0.629], [-2.518, 0.0, -0.629], [-3.777, -2.67, -0.629], [0.0, 0.0, -0.629], [-1.259, -2.67, -0.629], [-3.777, -5.341, 0.629], [-5.036, -8.011, 0.629], [-3.777, -1.78, 0.629], [-5.036, -4.451, 0.629], [-6.294, -5.341, 0.629], [-2.518, -8.011, 0.629], [-1.259, -1.78, 0.629], [-2.518, -4.451, 0.629], [-3.777, -8.902, 0.629], [-2.518, -0.89, 0.629], [-6.294, -8.902, 0.629], [-5.036, -0.89, 0.629], [-2.518, -3.561, 1.888], [-3.777, -6.231, 1.888], [-2.518, 0.0, 1.888], [-3.777, -2.67, 1.888], [-5.036, -3.561, 1.888], [-6.294, -6.231, 1.888], [0.0, 0.0, 1.888], [-1.259, -2.67, 1.888], [-2.518, -7.121, 1.888], [-3.777, -9.792, 1.888], [-5.036, -7.121, 1.888], [-6.294, -9.792, 1.888], [-1.259, -1.78, 3.147], [-2.518, -4.451, 3.147], [-3.777, -8.902, 3.147], [-2.518, -0.89, 3.147], [-3.777, -1.78, 3.147], [-5.036, -4.451, 3.147], [-6.294, -8.902, 3.147], [-5.036, -0.89, 3.147], [-1.259, -5.341, 3.147], [-2.518, -8.011, 3.147], [-3.777, -5.341, 3.147], [-5.036, -8.011, 3.147], [-2.514, -7.112, 4.405], [-2.52, -3.558, 4.409], [-5.037, -7.109, 4.402], [-5.033, -10.684, 4.407], [-3.771, -6.223, 4.403], [-7.557, -10.681, 4.412], [-1.258, -2.67, 4.408], [-6.297, -6.221, 4.402], [-5.036, -3.562, 4.407], [-3.779, -9.791, 4.407], [-6.294, -9.797, 4.405], [-3.781, -2.67, 4.407], [-2.515, -4.447, 5.662], [-5.035, -8.004, 5.66], [-2.515, -8.011, 5.654], [-5.031, -4.442, 5.668], [-2.523, -0.891, 5.671], [-6.288, -5.33, 5.658], [-3.775, -5.335, 5.666], [-5.033, -0.889, 5.678], [-1.261, -1.772, 5.671], [-6.293, -8.899, 5.656], [-3.775, -8.895, 5.659], [-3.778, -1.78, 5.671], [-2.517, -3.554, 6.922], [-2.512, -7.11, 6.906], [-5.033, -7.11, 6.911], [-3.774, -6.229, 6.919], [-6.29, -6.222, 6.913], [-5.035, -3.549, 6.932], [-2.512, 0.005, 6.925], [-3.776, -2.662, 6.941], [-1.257, -2.656, 6.941], [-5.033, 0.012, 6.935], [-6.289, -9.788, 6.92], [-3.774, -9.782, 6.925], [-2.517, -4.464, 8.177], [-6.286, -5.322, 8.178], [-5.028, -4.459, 8.174], [-3.777, -5.333, 8.187], [-5.037, -8.011, 8.149], [-6.292, -8.87, 8.165], [-2.513, -8.004, 8.173], [-3.773, -8.865, 8.174], [-2.512, -0.876, 8.206], [-3.767, -1.754, 8.224], [-1.257, -1.756, 8.231], [-5.03, -0.882, 8.228], [-2.507, -3.556, 9.357], [-2.506, -7.073, 9.35], [-5.023, -10.612, 9.417], [-2.513, -10.587, 9.392], [-6.261, -6.238, 9.406], [-3.801, -6.261, 9.41], [-6.268, -9.746, 9.406], [-5.032, -7.136, 9.396], [-3.77, -2.722, 9.427], [-1.248, -2.722, 9.427], [-3.789, -9.754, 9.404], [-5.023, -3.588, 9.445], [-5.094, -5.236, 11.212], [-5.061, -2.124, 11.306], [-5.138, -8.38, 11.246], [-2.562, -6.499, 11.317], [-2.572, -9.666, 11.308], [-2.554, -3.48, 11.415], [-2.608, -0.692, 11.438], [-4.266, -6.679, 12.841], [-4.266, -3.616, 12.863], [-6.788, -8.166, 12.849], [-1.732, -5.081, 12.892], [-4.284, -0.554, 12.881], [-4.279, -9.756, 12.889], [-1.743, -2.067, 12.967], [-5.082, -5.144, 13.466], [-5.096, -8.199, 13.469], [-5.087, -2.088, 13.504], [-2.576, -6.648, 13.502], [-2.588, -9.705, 13.5], [-2.564, -3.615, 13.57], [-2.572, -0.544, 13.566], [-4.29, -6.664, 15.061], [-1.745, -5.13, 15.099], [-4.286, -3.625, 15.114], [-4.279, -9.698, 15.11], [-6.798, -8.166, 15.081], [-1.744, -2.079, 15.158], [-4.288, -0.541, 15.138], [-3.44, -8.173, 16.72], [-5.955, -6.652, 16.725], [-3.442, -5.128, 16.718], [-0.92, -0.542, 16.739], [-5.96, -9.697, 16.73], [-0.919, -3.6, 16.739], [-3.443, -2.073, 16.727], [-2.611, -6.647, 16.709], [-5.126, -5.131, 16.729], [-2.609, -3.601, 16.736], [-2.609, -9.691, 16.728], [-5.128, -8.174, 16.718], [-5.122, -2.071, 16.75], [-2.608, -0.543, 16.741], [-4.273, -6.647, 18.35], [-1.758, -5.12, 18.347], [-4.275, -3.592, 18.357], [-4.274, -9.698, 18.352], [-6.796, -8.163, 18.347], [-1.755, -2.067, 18.359], [-4.276, -0.537, 18.357], [-2.571, -6.638, 19.921], [-5.087, -5.114, 19.924], [-2.566, -3.587, 19.936], [-2.568, -9.694, 19.926], [-5.089, -8.168, 19.922], [-5.083, -2.064, 19.934], [-2.566, -0.539, 19.936], [-4.275, -6.641, 20.561], [-1.757, -5.118, 20.561], [-4.271, -3.591, 20.572], [-4.274, -9.692, 20.565], [-6.793, -8.166, 20.557], [-1.752, -2.066, 20.574], [-4.271, -0.536, 20.57], [-2.567, -6.639, 22.136], [-5.084, -5.112, 22.138], [-2.566, -3.588, 22.15], [-2.567, -9.69, 22.141], [-5.085, -8.166, 22.136], [-5.087, -2.057, 22.146], [-2.563, -0.543, 22.145], [-4.238, -6.634, 23.744], [-1.715, -5.107, 23.763], [-4.234, -3.578, 23.771], [-4.235, -9.698, 23.759], [-6.752, -8.164, 23.752], [-1.714, -2.064, 23.784], [-4.232, -0.536, 23.773], [-3.404, -8.165, 23.753], [-5.917, -6.634, 23.769], [-3.405, -5.108, 23.758], [-0.885, -0.536, 23.773], [-5.918, -9.692, 23.765], [-0.883, -3.581, 23.777], [-3.404, -2.058, 23.77], [-2.584, -6.628, 25.338], [-5.075, -5.089, 25.393], [-2.578, -3.585, 25.408], [-2.57, -9.699, 25.367], [-5.071, -8.166, 25.356], [-5.074, -2.053, 25.431], [-2.561, -0.55, 25.404]]}}], "notes_on_the_results": {"notes": ["the search could add or remove atoms at the chemical potentials given, as if from a reservoir, and the interface energy includes what that gained; had the two crystals been their only source, with pure elements left over, the same cells would give 5.17 J/m², or less if those elements reacted in turn"]}, "run_times": ["structure search with the learned potential PET-MAD, 2 runs (162 to 292 atoms): 856 to 1,468 s each on 16 vCPUs (AMD EPYC, Intel Xeon).", "r²SCAN relaxation in our DFT code (292 atoms): 651 s on 16 vCPUs (Intel Xeon).", "r²SCAN single point in our DFT code (292 atoms): 2,992 s on 16 vCPUs (Intel Xeon)."]}